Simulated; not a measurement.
{"formula": "VPd6Au2", "space_group": "P-62m", "property": "relaxed structure and formation energy", "method": {"name": "r²SCAN", "program": "dft", "known_error": "On magnetic metals in our tests, it missed measured formation enthalpies by 0.08 eV per atom and volumes by 2% on average. Its competing phases and elements may have used any of our builds. Put on one zero, their energies agreed within 0.13 meV per atom in nine of ten, but about one magnetic run in fifty ended in another state."}, "notes": ["A learned potential took the relaxation's first steps, and DFT finished it. No distortion of lower symmetry was looked for, except any that an order of spins or orbitals brings, so the crystal may be unstable against one.", "The values with spin–orbit coupling rest on a further run, with no atom moved and the spins started along c. All the others leave it out.", "The hull is built from a list of measured and predicted phases of these elements, in the same method. Most of those were relaxed by a learned potential and then loosely by DFT, which in a few left the potential's cell as it was.", "In our tests the cohesive energies of 22 transition metals missed by 0.4 eV per atom on average, and a compound carries its elements' errors in proportion.", "The states at the Fermi level are averaged over about 0.1 eV.", "A label such as Pd1 counts that element's sites, in the structure's order.", "The formation energy is relative to bcc V, fcc Pd (ferromagnetic in r²SCAN, unlike the real metal; the moments lower that metal by about 10 meV per Pd atom) and fcc Au.", "Our list of phases has no other structure of this formula, so none was compared."], "caution": "Some of these results are doubtful; see the notes after them.", "structure": {"cell": {"a": 7.598, "c": 2.784}, "sites": [["V", "1a", 0, 0, 0], ["Pd", "3f", 0.3435, 0, 0], ["Pd", "3g", 0.7155, 0, 0.5], ["Au", "2d", "1/3", "2/3", 0.5]], "relaxed_in": "r²SCAN", "before_relaxation": {"source": "a calculated one from the Alexandria database", "space_group": "P-62m", "cell": {"a": 7.632, "c": 2.835}, "sites": [["V", "1a", 0, 0, 0], ["Pd", "3f", 0.3448, 0, 0], ["Pd", "3g", 0.7189, 0, 0.5], ["Au", "2d", "1/3", "2/3", 0.5]]}}, "values": {"formation_energy_eV_per_atom": -0.181, "energy_above_hull_meV_per_atom": 13, "cohesive_energy_eV_per_atom": 4.19, "band_gap_eV": 0.0, "states_at_fermi_level_per_eV_per_atom": 0.47, "unenhanced_sommerfeld_coefficient_mJ_per_K2_per_mol_of_atoms": 1.1, "density_g_per_cm3": 12.93, "volume_Å3_per_atom": 15.46, "magnetic_order": "antiferromagnetic", "kind_of_order_is_decided_in_this_method": true, "net_moment_μB_per_formula_unit": 0.0, "formation_energy_with_spin_orbit_eV_per_atom": -0.185, "band_gap_with_spin_orbit_eV": 0.0, "states_at_fermi_level_with_spin_orbit_per_eV_per_atom": 0.48, "dimensions_of_bonding": 3, "is_polar": false, "nearest_neighbours_Å": {"V–Pd": 2.57, "Pd–Au": 2.74}, "neighbours": {"V": "9 Pd (6 at 2.57 and 3 at 2.61 Å) and 2 V at 2.78 Å", "Pd1": "1 V at 2.61 Å, 8 Pd (2 at 2.78, 4 at 2.79 and 2 at 3.15 Å) and 4 Au at 2.86 Å", "Pd2": "2 V at 2.57 Å, 2 Au at 2.74 Å and 8 Pd (2 at 2.78, 4 at 2.79 and 2 at 3.15 Å) [anticuboctahedron]", "Au": "9 Pd (3 at 2.74 and 6 at 2.86 Å) and 2 Au at 2.78 Å"}, "lowest_mixture_of_other_formulas": [{"formula": "VPd6Au", "space_group": "P4/mmm", "share_of_atoms": 0.667, "formation_energy_eV_per_atom": -0.204, "structure_is_from": "Alexandria"}, {"formula": "VPd6Au5", "space_group": "Immm", "share_of_atoms": 0.333, "formation_energy_eV_per_atom": -0.175, "structure_is_by_analogy": true}], "energy_above_that_mixture_meV_per_atom": 13}, "notes_on_the_results": {"notes": ["Only some starts reach its moments, and DFT often gives such a metal moments that the real one lacks, so this one's may not be real."]}, "run_times": {"relaxation_and_ground_state": ["The learned potential PET-OMat, first guess at the structure, which DFT may not use (9 atoms): 8 s on 4 vCPUs (AMD EPYC).", "r²SCAN single point, 12 runs: from 10 s (9 atoms, 325 k-points, light settings) to 43 s (18 atoms, 175 k-points, spin-polarised, light settings) on 4 vCPUs (AMD EPYC), summing to 4.1 min.", "r²SCAN single point, 4 runs (spin-polarised): from 35 s (18 atoms, 441 k-points) to 3.0 min (36 atoms, 240 k-points, light settings) on 16 vCPUs (AMD EPYC), summing to 5.0 min.", "r²SCAN relaxation, 2 runs (9 atoms, 325 k-points, 5 steps): 24 to 25 s each on 4 vCPUs (AMD EPYC).", "r²SCAN relaxation, 2 runs (18 atoms, spin-polarised): 39 s (175 k-points, 5 steps) and 58 s (441 k-points, 4 steps) on 16 vCPUs (AMD EPYC).", "r²SCAN single point with band energies (18 atoms, 441 k-points, bands at 96 k-points, spin-polarised): 46 s on 16 vCPUs (AMD EPYC).", "r²SCAN single point with density of states (18 atoms, 96 k-points, 768-point k-mesh for the density of states, spin-polarised): 40 s on 16 vCPUs (AMD EPYC).", "r²SCAN+SOC single point with density of states (18 atoms, 96 k-points, 768-point k-mesh for the density of states): 87 s on 16 vCPUs (AMD EPYC).", "Together these used 2.9 vCPU-hours."]}}